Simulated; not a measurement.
{"step": "CH3CH(CH3)NC(CH2)NCH(CH3)CH3* → CH3CH(CH3)NC(CH)NCH(CH3)CH3* + H*", "face": "CoSi₂(110)", "about": "Part of a network of reactions for the thermal atomic layer deposition of CoSi2 on itself. The slab was cut from the crystal at rev-vdW-DF2's lattice (a = 5.349 Å), and is 7.6 Å thick, with its lowest 60% of atoms held and Co and Si outermost. In rev-vdW-DF2 its surface energy is 16% above that of the lowest face that was tried, (111), at chemical potentials midway between those of the film's equilibria with its two neighbouring solids. In rev-vdW-DF2's tests of this slab with Cl, CO and an adatom, a finer k-mesh than the energies' moved an energy of adsorption by up to 0.03 eV (1.8%), a wider cell (where the site was the same) by 0.02 eV (1.3%), and more held layers by 0.03 eV (1.8%), where the percentages are of those energies' mean size.", "method": "Plane-wave PAW DFT in our DFT code. rev-vdW-DF2 made the structures and vibrations, from starts that learned potentials proposed, and r²SCAN+rVV10, optB88-vdW and RPBE are single points on those structures. optB88-vdW is close kin to rev-vdW-DF2, so their agreement shows little, and RPBE has no dispersion, so it binds large fragments too weakly. A star marks what is adsorbed. Each fragment is alone in its cell on a clean face, where a film that grows is crowded and rough. Energies are electronic, with no zero-point energy unless they say so. The slab is Co40Si80, with its lowest 72 atoms held, in a cell of 1.62 nm² by 25 Å, with a dipole correction. Its k-mesh is 2×2 shifted for structures and 2×2 shifted for energies, which are extrapolated from a Gaussian smearing of 0.2 eV. Each energy had a search for lower electronic states. rev-vdW-DF2's also tested for a magnet, and the other methods have spin only where it found one. Wavenumbers are with the slab held still, so by the reduced mass the stretch of a bond to one of its atoms is too low, by up to about half where that atom is much the lighter. Reactants and products are each at their lowest found, and apart, from runs that aren't among those timed here. Atoms count as bonded within 1.22 times the sum of their covalent radii plus 0.1 Å, and hollows of different stacking aren't told apart.", "search": "The learned potential PET-MAD began 18 scans and 40 guesses with the bonds half made, and refined the lowest, which it also tried at 24 other places. Another learned potential climbed from 32 copies of the lowest tops. DFT tried 3 of the lowest paths, and a lower one may exist. Moves between sites and conformers are taken to be faster than the step. One calculator jumped between all these structures, which is the likely cause of any warning on its trajectory's energy.", "known_errors": ["Against 15 barriers of small molecules on Ru, Rh, Ir and NiAl, derived from measurements (three are those of functionals that match molecular beams, one of them RPBE), the mean absolute error was 0.41 eV (46% of the mean size) in rev-vdW-DF2, 0.50 (55%) in r²SCAN+rVV10, 0.35 (39%) in optB88-vdW and 0.16 (18%) in RPBE. On average rev-vdW-DF2 put the 7 from the gas 0.56 eV (77%) too low, the 5 splittings on the surface 0.29 eV (31%) too low and the 3 recombinations 0.28 eV (22%) too high. In rev-vdW-DF2, 29 differences between them of over 0.2 eV (0.87 on average) were 58% off, and 86% had the right sign. So rev-vdW-DF2 missed our pass mark (0.2 eV and 25%, with differences under 50% off and 85% right in sign). RPBE met it. Trends between faces are barely tested. No measured case had a halogen, a precursor or a large ligand, or was on Mo or a silicide.", "A random 162 steps were searched again on PET-MAD alone, about three times as hard and from another seed. In rev-vdW-DF2 its top was over 0.1 eV lower (about 14% of a typical barrier) in 24, and that much higher in 11. Only 10 of the lower ones were converged saddles that lead to the products, and those were at most 0.5 eV lower.", "As a test of the program alone, VASP made r²SCAN+rVV10 single points on the same structures for 1099 steps of smaller fragments without spin. Its barriers differed from our DFT code's by a mean 0.004 eV (0.6% of their mean size), and by at most 0.03."], "outcome": "The top is a saddle that was converged on DFT's forces, with a negative curvature along its mode. DFT relaxations from its two sides gave the structures before and after it. Those could stop at 0.05 eV/Å, so either may be a shelf and no true minimum.", "top_above_the_reactants_eV": {"rev-vdW-DF2": 0.69, "r²SCAN+rVV10": 0.7, "optB88-vdW": 0.8, "RPBE": 0.78, "range": "0.11 eV, 15% of their mean size (0.11 eV without RPBE)"}, "reaction_energy_eV": {"rev-vdW-DF2": -0.13, "r²SCAN+rVV10": -0.27, "optB88-vdW": -0.05, "RPBE": -0.04, "range": "0.23 eV, 188% of their mean size (0.22 eV without RPBE)", "signs": "agree"}, "rates": {"about": "By transition-state theory, at kT/h over the highest in free energy of the top and the two sides, with no tunnelling, diffusion or count of equivalent paths. Where two fragments meet, a constant is per site, and is to be multiplied by both coverages. The adsorbate's atoms vibrate harmonically on a rigid slab, with imaginary modes and those under 50 cm⁻¹ raised to that, which understates the entropy of what is loosely bound.", "°C": [200, 300, 400], "forward": {"rev-vdW-DF2_zero_point_change_to_the_top_eV": -0.19, "rev-vdW-DF2_prefactor_over_the_top_at_300_°C_per_s": "7.6e+12", "log10_rate_constant_per_s": {"rev-vdW-DF2": [7.4, 8.4, 9.1], "r²SCAN+rVV10": [7.3, 8.4, 9.1], "optB88-vdW": [6.3, 7.5, 8.4], "RPBE": [6.5, 7.7, 8.5], "range": [1.1, 0.9, 0.7], "range_without_RPBE": [1.1, 0.9, 0.7]}}, "backward": {"rev-vdW-DF2_zero_point_change_to_the_top_eV": -0.05, "rev-vdW-DF2_prefactor_over_the_top_at_300_°C_per_s": "1.6e+13", "log10_rate_constant_per_s": {"rev-vdW-DF2": [4.8, 6.4, 7.5], "r²SCAN+rVV10": [3.3, 5.1, 6.4], "optB88-vdW": [4.6, 6.2, 7.3], "RPBE": [5.0, 6.5, 7.6], "range": [1.7, 1.4, 1.2], "range_without_RPBE": [1.5, 1.3, 1.1]}}}, "in_rev-vdW-DF2": {"apart": {"CH3CH(CH3)NC(CH2)NCH(CH3)CH3*": "N to 1 Co and 1 Si; N to 2 Si", "CH3CH(CH3)NC(CH)NCH(CH3)CH3*": "C to 1 Co and 1 Si; H to 1 Co; N to 1 Co and 1 Si; N to 2 Si", "H*": "H to 1 Co and 1 Si"}, "along_the_path": {"before": {"eV_against_the_top_on_the_structures_mesh": -0.69, "parting_C1–H2_Å": 1.1, "bonded": "N to 1 Co and 1 Si; N to 2 Si"}, "top": {"eV_against_the_top_on_the_structures_mesh": 0.0, "parting_C1–H2_Å": 1.75, "bonded": "C to 1 Co and 1 Si; H to 1 Co; N to 1 Co and 1 Si; N to 2 Si"}, "after": {"eV_against_the_top_on_the_structures_mesh": -0.4, "parting_C1–H2_Å": 2.92, "bonded": "C to 1 Co and 1 Si; H to 1 Co and 1 Si; N to 1 Co and 1 Si; N to 2 Si"}}, "at_the_top": {"bonds_to_the_slab_Å": {"C1–Si(s)": [1.99], "C1–Co(s)": [2.02], "H2–Co(s)": [1.51], "N5–Si(s)": [1.91], "N5–Co(s)": [2.12], "N16–Si(s)": [1.94, 1.99]}, "own_bonds_Å": {"C1–C4": 1.43, "C4–N5": 1.44, "N5–C6": 1.54, "C6–C8": 1.53, "C6–C12": 1.52, "C4–N16": 1.43, "N16–C17": 1.54, "C17–C19": 1.52, "C17–C23": 1.52}, "bader_charge_e": -2.03, "bader_charges_e": {"C1": -0.61, "C4": 0.6, "N5": -1.25, "C6": 0.29, "C8": 0.01, "C12": 0.01, "N16": -1.46, "C17": 0.27, "C19": 0.01, "C23": 0.02}, "work_function_eV": {"clean": 5.1, "with_it": 4.16}, "d_band_centre_of_the_bonded_atoms_when_clean_eV": -1.15, "largest_move_of_a_slab_atom_Å": 0.18, "wavenumbers_cm-1": "754i 60 70 92 104 118 139 198 204 222 231 243 255 259 262 301 354 373 385 399 421 441 472 503 570 607 659 709 742 774 849 883 897 898 899 916 924 1002 1082 1085 1109 1119 1137 1149 1156 1240 1297 1303 1322 1344 1347 1350 1364 1368 1414 1420 1423 1428 1435 1438 1441 1448 1878 2891 2908 2920 2934 2936 2938 2940 2986 2999 3003 3008 3011 3014 3016 3028", "structure_Å": "C1 0.00 0.00 1.35; H2 1.71 -0.25 1.63; H3 -0.31 -0.68 2.16; C4 -0.64 1.28 1.39; N5 -2.08 1.39 1.43; C6 -2.64 1.26 2.86; H7 -1.76 1.39 3.49; C8 -3.21 -0.13 3.14; H9 -2.50 -0.93 2.88; H10 -3.46 -0.22 4.21; H11 -4.14 -0.30 2.56; C12 -3.65 2.35 3.20; H13 -3.81 2.36 4.29; H14 -4.62 2.17 2.71; H15 -3.29 3.34 2.89; N16 0.14 2.46 1.19; C17 0.72 3.16 2.43; H18 1.42 3.89 1.98; C19 -0.33 3.93 3.22; H20 -0.93 4.58 2.57; H21 0.19 4.59 3.94; H22 -1.00 3.27 3.79; C23 1.52 2.20 3.31; H24 2.33 1.72 2.74; H25 1.97 2.77 4.13; H26 0.88 1.42 3.74; Co(s) 1.57 -0.32 0.13; Si(s) -0.58 -1.18 -0.15; Co(s) -2.83 2.82 0.06; Si(s) -2.95 0.48 -0.01; Si(s) -0.69 3.62 -0.11; Si(s) 1.57 1.99 -0.11"}}, "notes": ["Whatever has over nine atoms other than H is in a wider cell than the rest. Each energy is taken against its own cell's clean slab."], "run_times": ["a search for a fragment's poses with the learned potential PET-MAD (146 atoms): 2,176 s on 16 vCPUs (Intel Xeon).", "a search for a step's saddles with the learned potential PET-MAD (146 atoms): 973 s on 16 vCPUs (Intel Xeon).", "rev-vdW-DF2 search for a saddle and its ends in our DFT code, with the learned potential PET-MAD choosing the steps (146 atoms): 1,455 s on 16 vCPUs (AMD EPYC).", "rev-vdW-DF2 relaxation of a slab in our DFT code (120 atoms): 55 s on 16 vCPUs (AMD EPYC).", "rev-vdW-DF2 single point on a slab in our DFT code, with a search for lower electronic states, 3 runs (120 to 146 atoms): 35 to 497 s each on 16 vCPUs (AMD EPYC).", "r²SCAN+rVV10 single point on a slab in our DFT code, with a search for lower electronic states, 2 runs (120 to 146 atoms): 159 to 339 s each on 16 vCPUs (AMD EPYC, Intel Xeon).", "optB88-vdW single point on a slab in our DFT code, with a search for lower electronic states, 2 runs (120 to 146 atoms): 44 to 47 s each on 16 vCPUs (AMD EPYC).", "RPBE single point on a slab in our DFT code, with a search for lower electronic states, 2 runs (120 to 146 atoms): 54 to 92 s each on 16 vCPUs (AMD EPYC, Intel Xeon).", "searches for saddles and their ends with a learned potential, and not DFT (146 atoms): 25 s on one shared H100.", "rev-vdW-DF2 force constants of an adsorbate by finite differences in our DFT code, 5 runs (146 atoms): 946 to 2,311 s each on 16 vCPUs (Intel Xeon)."]}